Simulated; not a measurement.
{"formula": "Ba4Ru3O10", "space_group": "Cmce", "property": "band gap and magnetic moments under pressure", "method": {"name": "r²SCAN, from cells of slightly less and more volume with the shape and atoms relaxed, at 0 K", "program": "dft", "known_error": "In our tests of r²SCAN on nine mostly stiff crystals without moments, the gap's dE/d ln V was on average 1.0 eV from the measured one and its dE/dP 7 meV per GPa, though a soft crystal's error per GPa can be many times that, and those tests say nothing of a magnet's slopes."}, "notes": ["The remaining notes are on the crystal's structure and ground state.", "r²SCAN can choose the wrong magnetic order, or give one to a crystal that really has none."], "caution": "Some of these results are doubtful; see the notes after them.", "values": {"gap_slope_with_pressure_meV_per_GPa": -1.4, "gap_slope_with_log_volume_eV": 0.15, "least_direct_gap_slope_with_log_volume_eV": 0.19, "log_moment_slope_with_log_volume": 0.79, "hydrostatic_bulk_modulus_GPa": 108}, "measured": ["Measured: bulk modulus 113.3 GPa (X-ray diffraction to 5.4 GPa)."], "structure": {"cell": {"a": 5.779, "b": 13.271, "c": 13.104}, "sites": [["Ba", "8f", 0, 0.0352, 0.3619], ["Ba", "8f", 0, 0.2385, 0.111], ["Ru", "4a", 0, 0, 0], ["Ru", "8f", 0, 0.1241, 0.8509], ["O", "8e", 0.25, 0.3776, 0.25], ["O", "8f", 0, 0.0338, 0.1533], ["O", "8f", 0, 0.2319, 0.3537], ["O", "16g", 0.2295, 0.1114, 0.9638]], "relaxed_in": "r²SCAN", "starting_structure": "a calculated one from the Materials Project"}, "ground_state": {"method": "r²SCAN", "program": "dft", "energy_above_hull_meV_per_atom": 0, "band_gap_eV": 0.44, "magnetic_order": "antiferromagnetic"}, "notes_on_the_results": {"notes": ["With 2% less and more volume (steps of 0.02 in ln V), and the shape and atoms relaxed, in the same magnetic order, the pressure changes by +2.27 and −2.05 GPa, which is a bulk modulus of 108 GPa. Each 1% of volume changes a by 0.32%, b by 0.28% and c by 0.40%.", "The r²SCAN gap changes by −3 meV when squeezed and by +3 meV when stretched, so dE/d ln V is 0.15 eV and dE/dP is −1.4 meV per GPa.", "The least direct gap changes by −4 meV when squeezed and by +4 meV when stretched, so its dE/d ln V is 0.19 eV and its dE/dP is −1.7 meV per GPa.", "The integral of the spin density's size, which is 0.25 μB per atom, changes by −1.57% when squeezed and by +1.60% when stretched, so d ln m/d ln V is 0.79.", "A slope of under 1 eV in the volume is within the method's error, so even its sign is unsure.", "The remaining notes are on the crystal's structure and ground state.", "Without a U, the gap in r²SCAN of a compound with moments on an open d shell can be several times too narrow.", "The ground state leaves out spin–orbit coupling, which is strong on Ru, and can change or remove the moments, and with them the order and any gap."]}, "run_times": {"this_property": ["r²SCAN relaxation in a fixed cell, 6 runs (34 atoms, 80 k-points, spin-polarised): from 2.6 min (4 steps) to 15 min (10 steps) on 16 vCPUs, summing to 35 min.", "r²SCAN single point with band energies, 3 runs (34 atoms, 80 k-points, bands at 24 k-points, spin-polarised): 69 s to 2.0 min each on 16 vCPUs (AMD EPYC), summing to 4.6 min.", "Together these used 10 vCPU-hours."]}}